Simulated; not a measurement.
{"formula": "La2Zr2O5S2", "space_group": "I4/mmm", "property": "elastic stiffness", "method": {"name": "r²SCAN, from the stresses under strains of about 1% with the atoms relaxed, at 0 K", "program": "dft", "known_error": "In our tests of r²SCAN on semiconductors and insulators without moments, the bulk modulus was typically 6% from the measured one (167 crystals), and the shear modulus 4%, mostly too high (57)."}, "notes": ["The constants are the independent ones, in Voigt's notation, with x along a and y in the plane of a and b.", "The first three moduli are a polycrystal's, as Hill's means of Reuss's and Voigt's bounds, and they give the sound speeds and the Debye temperature. The hydrostatic bulk modulus is a single crystal's, in the limit of zero pressure. The minimum conductivity is Cahill's estimate of what vibrations alone would carry in the same solid fully disordered, at high temperature, and isn't the crystal's.", "An elastically stable crystal can still have unstable vibrations.", "The remaining notes are on the crystal's structure and ground state.", "The gap in r²SCAN is typically 20 to 30% too narrow, by our tests."], "structure": {"cell": {"a": 4.043, "c": 24.228}, "sites": [["La", "4e", 0, 0, 0.3293], ["Zr", "4e", 0, 0, 0.0806], ["O", "2a", 0, 0, 0], ["O", "8g", 0, 0.5, 0.1031], ["S", "4e", 0, 0, 0.2044]], "relaxed_in": "r²SCAN", "starting_structure": "a calculated one from the Alexandria database"}, "values": {"bulk_modulus_GPa": 128, "shear_modulus_GPa": 52.8, "young_modulus_GPa": 139, "poisson_ratio": 0.32, "elastically_stable": true, "elastic_constants_GPa": {"C11": 228, "C12": 74.4, "C13": 91.1, "C33": 183, "C44": 34.8, "C66": 85.9}, "density_g_per_cm3": 5.07, "hydrostatic_bulk_modulus_GPa": 128, "bulk_modulus_bounds_GPa": [128, 128], "shear_modulus_bounds_GPa": [49.1, 56.6], "universal_anisotropy_index": 0.78, "bulk_over_shear_modulus": 2.42, "young_moduli_along_x_y_z_GPa": [178, 178, 128], "linear_compressibilities_along_x_y_z_per_TPa": [2.37, 2.37, 3.1], "longitudinal_sound_speed_km_per_s": 6.25, "transverse_sound_speed_km_per_s": 3.23, "mean_sound_speed_km_per_s": 3.61, "debye_temperature_K": 411, "minimum_lattice_thermal_conductivity_W_per_m_K": 1.0}, "ground_state": {"method": "r²SCAN", "program": "dft", "energy_above_hull_meV_per_atom": 0, "magnetic_order": "none"}, "run_times": {"this_property": ["r²SCAN relaxation in a fixed cell for the elastic constants, 2 runs (11 atoms, 100 k-points, 6 steps): 13 s each on 16 vCPUs (AMD EPYC).", "r²SCAN relaxation in a fixed cell for the elastic constants, 3 runs (11 atoms, 100 k-points): from 10 s (1 step) to 27 s (5 steps) on 4 vCPUs (AMD EPYC), summing to 63 s.", "Together these used 11 vCPU-minutes."]}}